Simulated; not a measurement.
{"formula": "K3Mg20In14", "space_group": "Pm-3m", "property": "relaxed structure and formation energy", "method": {"name": "r²SCAN", "program": "dft", "known_error": "On alloys and other crystals with few anions or none in our tests, it missed measured formation enthalpies by 0.05 eV per atom and volumes by 1.5% on average. Its competing phases and elements may have used any of our builds. Put on one zero, their energies agreed within 0.13 meV per atom in nine of ten, but about one magnetic run in fifty ended in another state."}, "notes": ["A learned potential took the relaxation's first steps, and DFT finished it. No distortion of lower symmetry was looked for, except any that an order of spins or orbitals brings, so the crystal may be unstable against one.", "The hull is built from a list of measured and predicted phases of these elements, in the same method. Most of those were relaxed by a learned potential and then loosely by DFT, which in a few left the potential's cell as it was.", "The states at the Fermi level are averaged over about 0.1 eV.", "A label such as Mg1 counts that element's sites, in the structure's order.", "The formation energy is relative to bcc K, hcp Mg and tetragonal In.", "Our list of phases has no other structure of this formula, so none was compared."], "structure": {"cell": {"a": 9.738}, "sites": [["K", "3c", 0, 0.5, 0.5], ["Mg", "8g", 0.3256, 0.3256, 0.3256], ["Mg", "12i", 0, 0.2361, 0.2361], ["In", "1a", 0, 0, 0], ["In", "1b", 0.5, 0.5, 0.5], ["In", "12j", 0.5, 0.1514, 0.1514]], "relaxed_in": "r²SCAN", "before_relaxation": {"source": "a measured one from the Crystallography Open Database", "space_group": "Pm-3m", "cell": {"a": 9.769}, "sites": [["K", "3c", 0, 0.5, 0.5], ["Mg", "8g", 0.326, 0.326, 0.326], ["Mg", "12i", 0, 0.2353, 0.2353], ["In", "1a", 0, 0, 0], ["In", "1b", 0.5, 0.5, 0.5], ["In", "12j", 0.5, 0.1509, 0.1509]]}}, "values": {"formation_energy_eV_per_atom": -0.192, "energy_above_hull_meV_per_atom": 0, "cohesive_energy_eV_per_atom": 2.09, "band_gap_eV": 0.0, "states_at_fermi_level_per_eV_per_atom": 0.21, "unenhanced_sommerfeld_coefficient_mJ_per_K2_per_mol_of_atoms": 0.5, "density_g_per_cm3": 3.98, "volume_Å3_per_atom": 24.96, "magnetic_order": "none", "dimensions_of_bonding": 3, "is_polar": false, "nearest_neighbours_Å": {"Mg–In": 2.94, "K–Mg": 3.63}, "neighbours": {"K": "12 Mg (4 at 3.63 and 8 at 3.98 Å) and 8 In at 3.70 Å", "Mg1": "4 In at 2.94 Å, 6 Mg at 3.40 Å and 3 K at 3.98 Å", "Mg2": "5 In (4 at 3.08 and 1 at 3.25 Å), 6 Mg (4 at 3.25 and 2 at 3.40 Å) and 1 K at 3.63 Å", "In1": "12 Mg at 3.25 Å [cuboctahedron]", "In2": "8 Mg at 2.94 Å [cube]", "In3": "6 Mg (2 at 2.94 and 4 at 3.08 Å), 2 In at 2.95 Å and 2 K at 3.70 Å"}, "lowest_mixture_of_other_formulas": [{"formula": "Mg3In", "space_group": "R-3m", "share_of_atoms": 0.432, "formation_energy_eV_per_atom": -0.112, "structure_is_from": "the Materials Project"}, {"formula": "Mg2In", "space_group": "P-62m", "share_of_atoms": 0.324, "formation_energy_eV_per_atom": -0.13, "structure_is_from": "the Materials Project"}, {"formula": "KIn2", "space_group": "Imma", "share_of_atoms": 0.243, "formation_energy_eV_per_atom": -0.273, "structure_is_from": "Alexandria"}], "energy_above_that_mixture_meV_per_atom": -35}, "measured": ["Measured at an unlisted temperature: a = 9.769 Å (Li and Corbett, Inorganic Chemistry, 2006; COD 4332303). The relaxed volume is 0.9% smaller. In the measured cell, the relaxed fractional coordinates put every atom within 0.02 Å of its measured place.", "Measured: volume 25.20 Å³/atom (293 K, diffraction)."], "notes_on_the_results": {"notes": ["The relaxed crystal is itself among the listed phases, one from the Materials Project, and the Materials Project or the COD lists a sample in its space group.", "No moments survive from a start with parallel spins."]}, "run_times": {"relaxation_and_ground_state": ["The learned potential PET-MAD, first guess at the structure, which DFT may not use (37 atoms): 12 s on 4 vCPUs (AMD EPYC).", "r²SCAN single point, 4 runs (37 atoms): from 10 s (54 k-points, light settings) to 19 s (54 k-points, spin-polarised, light settings) on 16 vCPUs (AMD EPYC), summing to 54 s.", "r²SCAN relaxation (37 atoms, 54 k-points, 4 steps): 36 s on 16 vCPUs (Intel Xeon).", "r²SCAN single point with band energies (37 atoms, 54 k-points, bands at 19 k-points): 21 s on 16 vCPUs (AMD EPYC).", "Together these used 30 vCPU-minutes."]}}